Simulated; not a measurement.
{"formula": "Ta5Co", "space_group": "C2/m", "property": "magnetic ground state among collinear orders", "method": {"name": "r²SCAN", "program": "dft", "known_error": "On metals of V to Ni other than oxides and halides in our tests, it told rightly whether a magnet has a net moment or is an antiferromagnet in 82 of 96, made strong magnets' net moments 14% too large on average, and gave moments to 13 of 22 that have no magnetic order. Its competing phases and elements may have used any of our builds. Put on one zero, their energies agreed within 0.13 meV per atom in nine of ten, but about one magnetic run in fifty ended in another state."}, "notes": ["The moments are spins alone, and a site's is that within a sphere whose radius is about 0.4 of its atom's shortest bond.", "A label such as Ta2 counts that element's sites, in the structure's order.", "The values with spin–orbit coupling rest on a further run, with no atom moved and the spins started along c. All the others leave it out.", "r²SCAN puts the magnetic metals Cr, Fe and Co too low in energy beside many of their compounds, so one that has been made can seem unstable, most of all where that element is among its competing phases.", "Plain r²SCAN's moments in the antiferromagnetic metals that we tested were about right where the measured ones are large, but 1 to 2 μB too high where those are about 2 μB or less. Plain r²SCAN also gives moments, small or large, to many metals that have no magnetic order."], "caution": "Some of these results are doubtful; see the notes after them.", "values": {"magnetic_order": "antiferromagnetic", "kind_of_order_is_decided_in_this_method": false, "net_moment_μB_per_formula_unit": 0.0, "site_moments_μB": {"Ta2": [0.04, -0.04, 0.0], "Co": [1.46, -1.46]}, "with_spin_orbit": {"sizes_of_spin_moments_μB": {"Co": 1.46}}, "without_it_on_the_same_k_points": {"sizes_of_spin_moments_μB": {"Co": 1.46}}, "list_of_orders": [{"order": "parallel spins", "energy_meV_per_magnetic_atom": 0}, {"order": "the ground state's order (spins opposed in half of the Co–Co pairs at 3.26 Å, 1/4 at 5.41 Å and none at 6.34 Å)", "energy_meV_per_magnetic_atom": 4.8}, {"order": "spins opposed in half of the Co–Co pairs at 3.26 Å, 3/4 at 5.41 Å and none at 6.34 Å", "energy_meV_per_magnetic_atom": 22}, {"order": "spins opposed in none of the Co–Co pairs at 3.26 Å, all at 5.41 Å and none at 6.34 Å", "energy_meV_per_magnetic_atom": 28}, {"order": "spins opposed in all of the Co–Co pairs at 3.26 Å, half at 5.41 Å and none at 6.34 Å", "energy_meV_per_magnetic_atom": 59}]}, "structure": {"cell": {"a": 10.292, "b": 3.274, "c": 6.327, "beta": 108.31}, "sites": [["Ta", "2a", 0, 0, 0], ["Ta", "4i", 0.3372, 0, 0.1759], ["Ta", "4i", 0.3408, 0, 0.6636], ["Co", "2c", 0, 0, 0.5]], "relaxed_in": "r²SCAN", "starting_structure": "a calculated one from the Alexandria database"}, "ground_state": {"method": "r²SCAN", "program": "dft", "energy_above_hull_meV_per_atom": 60}, "notes_on_the_results": {"notes": ["By their coarse meshes of k-points, the list's energies can be several meV off.", "The magnetic order is undecided, since the lowest states are too close to rank with confidence. One of them has a net moment of 0.7 μB per formula unit, and the values are for another. Spins are opposed in half of the Co–Co pairs at 3.27 Å. The spins form (110) layers 3.1 Å apart, two up and two down.", "This is the lowest state found from ten collinear starts. The list's distances and energies, per Co, are from rougher runs with fewer k-points, on the structure relaxed from parallel spins. With the two compared states relaxed and with the full k-points, this state lies 0.6 meV per Co below parallel spins. The list leaves out further states, from +32 up.", "By our own fit to the orders' energies, the couplings compete. So a non-collinear order, which this search leaves out, is likely to be lower.", "In its magnetic order, a distortion shifts atoms by up to 0.01 Å, which is averaged out in the structure that is given."]}}